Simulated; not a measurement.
{"formula": "AlNbO4", "space_group": "C2/m", "property": "band gap under pressure", "method": {"name": "r²SCAN, from cells of slightly less and more volume with the shape and atoms relaxed, at 0 K", "program": "dft", "known_error": "In our tests of r²SCAN on nine mostly stiff crystals without moments, the gap's dE/d ln V was on average 1.0 eV from the measured one and its dE/dP 7 meV per GPa, though a soft crystal's error per GPa can be many times that."}, "notes": ["The remaining notes are on the crystal's structure and ground state.", "A crystal with this formula and space group has been made, but this one began from another, predicted structure, and needn't have the same arrangement of atoms.", "In a wide-gap oxide of Ti, V, Nb, Ta, Mo or W, the gap in r²SCAN is typically 0 to 15% below the measured edge of absorption, by our tests."], "caution": "Some of these results are doubtful; see the notes after them.", "values": {"gap_slope_with_pressure_meV_per_GPa": -0.3, "gap_slope_with_log_volume_eV": 0.05, "least_direct_gap_slope_with_log_volume_eV": -1.1, "hydrostatic_bulk_modulus_GPa": 179}, "structure": {"cell": {"a": 11.828, "b": 3.769, "c": 6.611, "beta": 105.91}, "sites": [["Al", "4i", 0.0994, 0, 0.1814], ["Nb", "4i", 0.1905, 0, 0.7521], ["O", "4i", 0.0624, 0, 0.8778], ["O", "4i", 0.1291, 0, 0.4748], ["O", "4i", 0.2659, 0, 0.1721], ["O", "4i", 0.3651, 0, 0.8056]], "relaxed_in": "r²SCAN", "starting_structure": "a calculated one from the Materials Project"}, "ground_state": {"method": "r²SCAN", "program": "dft", "energy_above_hull_meV_per_atom": 51, "band_gap_eV": 3.55, "magnetic_order": "none"}, "notes_on_the_results": {"notes": ["With 2% less and more volume (steps of 0.02 in ln V), and the shape and atoms relaxed, the pressure changes by +3.74 and −3.41 GPa, which is a bulk modulus of 179 GPa. Each 1% of volume changes a by 0.28%, b by 0.35% and c by 0.38%, and the angles too.", "The r²SCAN gap changes by −1 meV when squeezed and by +1 meV when stretched, so dE/d ln V is 0.05 eV and dE/dP is −0.3 meV per GPa.", "The least direct gap changes by +22 meV when squeezed and by −22 meV when stretched, so its dE/d ln V is −1.10 eV and its dE/dP is 6.2 meV per GPa.", "A slope of under 1 eV in the volume is within the method's error, so even its sign is unsure.", "The remaining notes are on the crystal's structure and ground state.", "The crystal lies 51 meV per atom above another structure of this formula, one from the Materials Project in space group C2/m too but with its atoms arranged differently."]}, "run_times": {"this_property": ["r²SCAN relaxation in a fixed cell, 9 runs (12 atoms, 288 k-points): from 6 s (3 steps) to 18 s (6 steps) on 16 vCPUs, summing to 93 s.", "r²SCAN single point with band energies, 3 runs (12 atoms, 72 k-points): from 7 s (bands at 45 k-points) to 10 s (bands at 68 k-points) on 4 vCPUs (AMD EPYC), summing to 25 s.", "Together these used 26 vCPU-minutes."]}}